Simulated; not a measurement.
{"formula": "Ca4(CN2)N2", "space_group": "Pnma", "property": "point defect", "of": {"defect": "O on N's site", "site": ["N", "4c", 0.5003, 0.25, 0.6167]}, "method": {"name": "HSE06 supercell at one k-point, with the atoms held where r²SCAN left them after a search in PBEsol, and corrected for its size", "program": "VASP 6.6.1, with our DFT code for the band gap and the permittivities, and pydefect 0.10.1 for the correction"}, "notes": ["Only the nearest neighbours are listed, so longer bonds may be left out.", "The remaining notes are on the crystal's structure and ground state.", "The gap in r²SCAN is typically 20 to 30% too narrow, by our tests."], "caution": "Some of these results are doubtful; see the notes after them.", "values": {"host_band_gap_eV": 2.79, "stable_charges": null, "transition_levels": [{"charges": "+1/-1", "above_valence_band_eV": null, "below_conduction_band_eV": null}]}, "structure": {"cell": {"a": 11.414, "b": 3.555, "c": 13.841}, "sites": [["Ca", "4c", 0.1133, 0.25, 0.1718], ["Ca", "4c", 0.1403, 0.25, 0.7605], ["Ca", "4c", 0.3764, 0.25, 0.8845], ["Ca", "4c", 0.3797, 0.25, 0.46], ["C", "4c", 0.3603, 0.25, 0.0873], ["N", "4c", 0.2332, 0.25, 0.3154], ["N", "4c", 0.2672, 0.25, 0.0423], ["N", "4c", 0.4543, 0.25, 0.1318], ["N", "4c", 0.5003, 0.25, 0.6167]], "relaxed_in": "r²SCAN", "starting_structure": "a calculated one from the Materials Project"}, "ground_state": {"method": "r²SCAN", "program": "our DFT code", "energy_above_hull_meV_per_atom": 0, "magnetic_order": "none"}, "notes_on_the_results": {"notes": ["Charges from +1 to −1 were calculated, in a supercell of 108 atoms whose images lie 10.7 Å apart. There, at one mean-value k-point, away from Γ, VASP relaxed 13 defect structures with PBEsol, and then, with r²SCAN, the best at each charge that the defect held. A relaxation stops, often at its first step in the second functional, once it is predicted to gain under 4 meV more in the first or 8 meV in the second, and that gain is counted. One that runs out of steps may have up to 50 meV left. The size correction (after Kumagai and Oba) uses a static permittivity of 14.1 to 16.0 by axis. Of three sites it is on the one that is lowest at a charge of +1, by 3.34 and 3.38 eV in PBEsol. Its other charges were started only there, and on another site its levels may differ. Of the four sites that N has, only three were calculated.", "VASP then ran HSE06 on two of the defect's structures and on the perfect cell, with the atoms held. Those are the states that were stable in r²SCAN or might become so, and the hybrid hasn't tested any other charge. The valence-band top is the perfect cell's highest level, moved by r²SCAN's step from its k-point to the true top, and the gap of 2.8 eV is HSE06's by our DFT code.", "The study in r²SCAN has these doubts. At a charge of −1, but for the move of the conduction-band bottom to HSE06's, electrons are bound hardly more deeply than in the perfect crystal, if at all, and may lie on the host. So that charge isn't counted. Whether a charge more negative than 0 is stable isn't known, since that turns on an energy that this method can't give. The hybrid ran only on its structures, so a level beside a charge of −1 isn't settled here either.", "As the Fermi level rises through the gap, the defect's charge seems to go from +1 to −1. (+1/−1) isn't settled: at a charge of 0, the search for a trapped electron found only one that has at most a quarter of its orbital on any one atom, and whose depth this method can't give. Such a carrier can still be a small polaron that one atom shares with its neighbours. By r²SCAN or r²SCAN+rVV10, with the self-interaction taken out, most that we examined had over two thirds of their orbital on seven atoms. Whatever that state's energy, the charges +1 and −1 cross 2.47 eV above the valence-band top and 0.32 eV below the conduction-band bottom, so the donor level is at least that deep. The charge of −1 may not be stable at all, since the state at a charge of 0 may lie lower.", "Counting from the valence-band top, the study from r²SCAN's energies, in the same gap, has (+1/−1) unsettled at 2.35 eV. Not all of that study's levels are settled.", "At a charge of +1, it has 6 Ca at 2.33 to 2.64 Å, where N had 6 Ca at 2.33 to 2.57 Å. At a charge of −1, it has 6 Ca at 2.33 to 2.55 Å, where N had 6 Ca at 2.33 to 2.57 Å.", "At a charge of −1 the extra electrons spread widely from each of the search's usual starting structures that settled in PBEsol, whose conduction band lies too low. So four distorted starting structures were relaxed again at a k-point where that band lies 0.36 eV higher. The lowest structure that kept those electrons localised was relaxed in r²SCAN at the usual k-point, and kept them there too.", "HSE06 often makes so wide a gap too narrow, by a few tenths of an eV or, in the widest, by over 2 eV, so levels may lie further from one edge or both than is given, and one just inside the true gap may be missed."], "on_the_method": {"known_error": "Twenty donors' levels were 0.13 eV from measured ones on average, but the eight deeper than 0.1 eV were 0.3 off and the worst 1.2."}}, "run_times": {"this_property": ["Our DFT code, r²SCAN single point (36 atoms, 20 k-points): 26 s on 4 vCPUs (Intel Xeon Platinum 8259CL).", "Our DFT code, HSE06 single point with band energies (36 atoms, 24 k-points, bands at 1 k-point): 2.7 min on 32 vCPUs (Intel Xeon).", "Our DFT code, r²SCAN single point with band energies (36 atoms, 48 k-points, bands at 4 k-points): 22 s on 4 vCPUs (AMD EPYC 9R45).", "Our DFT code, r²SCAN DFPT Γ-point phonons, permittivity and Born charges with their ground state (36 atoms, 28 k-points, further k-points of its own for the field's response): 89 s on 16 vCPUs (AMD EPYC).", "pydefect, finite-size charge corrections, 18 runs: 2 to 7 s each on 4 vCPUs, summing to 48 s.", "Its runs, timed or not, include those on the perfect crystal, and the semilocal search for the defect's structures."]}}